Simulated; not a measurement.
{"formula": "BaSb2O4", "space_group": "C2/m", "property": "spin–orbit splittings at the band edges", "method": {"name": "r²SCAN with spin–orbit coupling", "program": "dft", "known_error": "In our tests on 11 semiconductors with no atom heavier than tellurium, r²SCAN's split-off energies were typically 5% under the measured ones (in Carrier and Wei, arXiv:cond-mat/0403409), while its gaps are usually too narrow, and its spin splittings have had only one test against measurement (Sakano et al., arXiv:1205.3005)."}, "notes": ["The bands, and so the gap, were made self-consistent with spin–orbit coupling, with no atom moved.", "The crystal has an inversion, which with time reversal keeps every level twofold, so no band's spins are split.", "Coordinates of k are in the reciprocal axes of the conventional cell.", "The remaining notes are on the crystal's structure and ground state.", "The gap in r²SCAN+rVV10 is typically 20 to 30% too narrow, by our tests."], "values": {"r²SCAN_gap_without_the_coupling_eV": 3.35, "r²SCAN_gap_with_the_coupling_eV": 3.34, "valence_top_at": "near k = (1, 0.33, 0)", "conduction_bottom_at": "zone-boundary point k = (1, 0, −0.5)", "valence_spin_splitting_meV": 0, "valence_spin_splitting_coefficient_α_eV_Å": 0, "conduction_spin_splitting_meV": 0, "conduction_spin_splitting_coefficient_α_eV_Å": 0}, "structure": {"cell": {"a": 19.616, "b": 4.231, "c": 7, "beta": 95.86}, "sites": [["Ba", "4i", 0.2485, 0, 0.2486], ["Sb", "4i", 0.0901, 0, 0.7978], ["Sb", "4i", 0.4104, 0, 0.5788], ["O", "4i", 0.0959, 0, 0.5105], ["O", "4i", 0.185, 0, 0.8947], ["O", "4i", 0.3153, 0, 0.6173], ["O", "4i", 0.398, 0, 0.2879]], "relaxed_in": "r²SCAN+rVV10", "starting_structure": "a guess, made by putting other elements into another crystal's structure, and relaxing or resizing it with learned potentials"}, "ground_state": {"method": "r²SCAN+rVV10", "program": "dft", "energy_above_hull_meV_per_atom": 7, "magnetic_order": "none"}, "notes_on_the_results": {"notes": ["Without the coupling, neither edge is a threefold level that lies clear of the other bands, so no split-off energy is given."]}, "run_times": {"this_property": ["r²SCAN single point (14 atoms, 36 k-points): 7 s on 4 vCPUs (AMD EPYC).", "r²SCAN single point (14 atoms, 144 k-points): 10 s on 16 vCPUs (AMD EPYC).", "r²SCAN single point with band energies, 2 runs (14 atoms, 36 k-points): 10 s (bands at 87 k-points) and 14 s (bands at 60 k-points) on 16 vCPUs (AMD EPYC).", "r²SCAN+SOC single point with band energies (14 atoms, 36 k-points, with a search for the band edges over many further k-points): 22 s on 16 vCPUs (AMD EPYC).", "Together these used 15 vCPU-minutes."]}}